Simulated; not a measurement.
{"formula": "La8IrAl2", "space_group": "C2/m", "property": "optical response and colour of a metal", "method": {"name": "r²SCAN", "program": "dft", "known_error": "In our tests on 21 metals, its reflectance near 633 nm missed the measured one by 4 percentage points in the median, but by 19 to 28 in copper, TiN and AuAl₂, and in an earlier test by 38 in VN."}, "notes": ["The spectrum is that of independent particles, without local fields or spin–orbit coupling. The free electrons' damping isn't calculated, but taken as 0.1 eV. The transitions between bands are smeared by 0.1 eV, and their lifetimes, which would smooth peaks and dips, are left out.", "A reflectance is a flat surface's at normal incidence, and the colour is that of its mirror reflection in daylight. They and ε are means over polarisations. The film is free-standing and has that mean ε, and the sunlight is AM1.5G. The sphere is far smaller than the wavelength, and a value for a range is a mean over photon energy.", "r²SCAN misplaces the f levels of La, so the transitions from or to them are unreliable.", "The lowest plasmon is taken as the first energy at which ε₁ rises through zero with an ε₂ under 2, or under 5 if that zero is sharp. The strongest peak of energy loss can lie far higher. Over 8 eV ε₁ often grazes zero, so the plasmon can be many eV wide, and another zero could have counted. Its energy hasn't been tested against measurement."], "values": {"unscreened_plasma_energy_of_free_electrons_eV": 2.44, "least_unscreened_plasma_energy_over_polarisations_eV": 2.09, "polarisation_of_plasmon_and_onset": "in the direction in which the crystal conducts best", "lowest_plasmon_eV": 11.35, "interband_onset_eV": null, "reflectance_percent": {"450 nm": 61, "550 nm": 62, "633 nm": 62, "650 nm": 62}, "permittivity_at_633_nm": {"ε1": -5.5, "ε2": 25}, "interband_ε2": {"0.5 eV": 75, "0.75 eV": 55, "1 eV": 44, "1.25 eV": 38, "1.5 eV": 33, "2 eV": 25, "3 eV": 11, "5 eV": 5.8}, "plasmonic_quality_−ε1/ε2_at_633_nm": 0.22, "colour_CIELAB": {"L*": 83, "a*": 0, "b*": 0, "C*": 0}, "sunlight_absorbed_by_an_opaque_piece_percent": 37, "daylight_through_a_10_nm_film_percent": 19, "width_of_hyperbolic_range_eV": 0.0, "absorption_of_a_small_sphere_in_water_um2_per_um3": {"400 to 700 nm": 15, "700 to 1350 nm": 4.1}, "mean_interband_ε2_from_800_to_2500_nm": 47}, "structure": {"cell": {"a": 18.805, "b": 5.439, "c": 6.985, "beta": 109.63}, "sites": [["La", "4i", 0.0945, 0, 0.4116], ["La", "4i", 0.1516, 0, 0.9296], ["La", "4i", 0.2874, 0, 0.7446], ["La", "4i", 0.4923, 0, 0.2171], ["Ir", "2a", 0, 0, 0], ["Al", "4i", 0.3229, 0, 0.3074]], "relaxed_in": "r²SCAN", "starting_structure": "a calculated one from the Alexandria database"}, "ground_state": {"method": "r²SCAN", "program": "dft", "energy_above_hull_meV_per_atom": 31, "magnetic_order": "none"}, "notes_on_the_results": {"notes": ["The free electrons' plasma energy is 2.44 eV (2.8 at 49° from c, 2.4 at 30° from a and 2.1 along b). The plasmon is given for light polarised in the direction in which the crystal conducts best. With the transitions between bands, the lowest plasmon lies at 11.35 eV, where that polarisation's ε₁ rises through zero and ε₂, with the free electrons' part, is 0.44.", "For light polarised in the direction in which the crystal conducts best, the ε₂ of the transitions between bands is already over 1 at 0.3 eV, the lowest energy that is looked at, so no onset is given. A clear window, in which it stays under 1 just above the plasmon, is looked for only where the plasmon lies under 5 eV.", "The absorption of a small sphere of it in water has no strong, clear peak between 0.5 and 5 eV, but rises to 93 μm² per μm³ by 5 eV. The sphere's plasmon needs ε₁ near −3.5 and a small ε₂.", "From 0.3 eV, the lowest energy that is looked at, to 1.61 eV, ε₁ is negative for one polarisation and positive for another. But to count as hyperbolic it has to be larger in size than ε₂ in both, and no such range is 0.05 eV wide. Within that stretch it comes nearest at 0.92 eV, where ε is −11 + 52i at 3° from c and 9.7 + 47i along b."]}, "run_times": {"this_property": ["r²SCAN single point with independent-particle optics (11 atoms, 200 k-points, 100-point k-mesh for the optics, 249 bands, k·p interpolation between the k-points): 70 s on 16 vCPUs (AMD EPYC)."]}}